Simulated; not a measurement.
{"formula": "K2HgCl4·H2O", "space_group": "Pbam", "property": "band gap", "method": {"name": "HSE06, without phonons or spin–orbit coupling, but for the values that name the coupling", "program": "dft", "known_error": "In our tests on 150 semiconductors to which it gave 1 to 4 eV, HSE06 missed the measured gap by 0.3 eV on average, and was up to about 1 eV too narrow in ionic ones."}, "notes": ["The change that spin–orbit coupling makes to the gap is from HSE06 made self-consistent with it."], "values": {"band_gap_eV": 3.96, "gap_type": "direct", "valence_top_at": "Γ", "conduction_bottom_at": "Γ", "least_direct_gap_eV": 3.96, "band_gap_with_spin_orbit_eV": 3.93, "least_direct_gap_with_spin_orbit_eV": 3.93}, "structure": {"cell": {"a": 8.25, "b": 11.718, "c": 8.847}, "sites": [["K", "4g", 0.0807, 0.3436, 0], ["K", "4h", 0.1028, 0.3068, 0.5], ["Hg", "4e", 0, 0, 0.2304], ["O", "4f", 0, 0.5, 0.2317], ["H", "8i", 0.0879, 0.5232, 0.2983], ["Cl", "4g", 0.2041, 0.0764, 0], ["Cl", "4h", 0.2494, 0.0602, 0.5], ["Cl", "8i", 0.1189, 0.8119, 0.2527]], "relaxed_in": "r²SCAN", "starting_structure": "a measured one from the Crystallography Open Database"}, "ground_state": {"method": "r²SCAN", "program": "dft", "energy_above_hull_meV_per_atom": 0, "band_gap_eV": 3.12, "band_gap_with_spin_orbit_eV": 3.1, "magnetic_order": "none"}, "run_times": {"this_property": ["HSE06 single point with band energies, 2 runs (40 atoms): 15 s (4 k-points, bands at 1 k-point) and 31 s (8 k-points, bands at 4 k-points) on 32 vCPUs.", "HSE06+SOC single point with band energies (40 atoms, 4 k-points, bands at 1 k-point): 75 s on 32 vCPUs (Intel Xeon).", "Together these used 65 vCPU-minutes."]}}